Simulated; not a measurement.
{"formula": "BaGaSb3", "space_group": "Cc", "property": "band gap", "method": {"name": "HSE06, without phonons or spin–orbit coupling, but for the values that name the coupling", "program": "dft", "known_error": "In our tests on 150 semiconductors to which it gave 1 to 4 eV, HSE06 missed the measured gap by 0.3 eV on average, and was up to about 1 eV too narrow in ionic ones."}, "notes": ["HSE06's band edges were sought on its k-mesh, at points where the ground state's bands lie at or near their edges, and where its own levels pointed to a narrower gap. So a place that symmetry doesn't fix is usually taken from those bands, and is only rough.", "The change that spin–orbit coupling makes to the gap is from HSE06 made self-consistent with it.", "In our tests on 16 gaps under 4 eV, HSE06 with the coupling was 0.2 eV narrower than measured on average, and it can be 1 eV narrower in an ionic crystal.", "Coordinates of k are in the reciprocal axes of the conventional cell."], "values": {"band_gap_eV": 1.15, "gap_type": "indirect", "valence_top_at": "Γ", "conduction_bottom_at": "near k = (0, 0.76, 0)", "least_direct_gap_eV": 1.21, "least_direct_gap_at": "near k = (0, 0.76, 0)", "band_gap_with_spin_orbit_eV": 1.01, "gap_type_with_spin_orbit": "direct, or nearly so", "least_direct_gap_with_spin_orbit_eV": 1.01}, "structure": {"cell": {"a": 8.126, "b": 9.733, "c": 8.596, "beta": 92.48}, "sites": [["Ba", "4a", 0, 0.1475, 0], ["Ga", "4a", 0.0373, 0.4833, 0.5613], ["Sb", "4a", 0.2956, 0.3663, 0.1441], ["Sb", "4a", 0.3366, 0.0142, 0.3013], ["Sb", "4a", 0.4886, 0.2541, 0.9053]], "relaxed_in": "r²SCAN+rVV10", "starting_structure": "a calculated one from the Alexandria database"}, "ground_state": {"method": "r²SCAN+rVV10", "program": "dft", "energy_above_hull_meV_per_atom": 114, "band_gap_eV": 0.89, "band_gap_with_spin_orbit_eV": 0.79, "magnetic_order": "none"}, "run_times": {"this_property": ["HSE06 single point with band energies (10 atoms, 63 k-points, bands at 11 k-points): 40 s on 32 vCPUs (AMD EPYC).", "HSE06 single point with band energies (10 atoms, 16 k-points, bands at 2 k-points): 22 s on 16 vCPUs (AMD EPYC).", "HSE06+SOC single point with band energies (10 atoms, 16 k-points, bands at 2 k-points): 1.8 min on 32 vCPUs (AMD EPYC).", "Together these used 83 vCPU-minutes."]}}